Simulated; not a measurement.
{"formula": "Rb2Sn2O3", "space_group": "R-3m", "property": "orbital make-up of the electronic states", "method": {"name": "r²SCAN, with Löwdin's projections of the states", "program": "our DFT code", "known_error": "In our tests on 61 crystals, our DFT code and VASP agreed within 0.05 eV on a centre and 1 point on a share nine times in ten, but another choice of orbitals often changes a share by 10 to 60% of itself, and typically moves a centre by 0.1 eV, or by 0.3 for an early metal's d and 0.7 for a metal's p."}, "notes": ["Our DFT code projects the states on free atoms' orbitals, made orthogonal by Löwdin's method, and our own script averages over energy, so counts and shares are approximate.", "A shell's centre is the mean energy of the middle 80% of its filled states, over all its element's atoms, and its marks are the means around their 10% and 90% points. Its count includes its share of the bonds, so a formally empty shell has one too.", "What a shell has below the lowest energy that is counted, as in the 2s bands of N, O and F, is left out, so its count can be short.", "Energies are from the valence-band top, and states are counted down to −12 eV, or −17 for Rb 4p and Sn 5s. A shell may have gaps between its marks, so its centre is a mean and needn't be a level. Weight in a distant band can pull a mark far out, and the centre too.", "The shares of the highest filled and the lowest empty state are means over any states that are degenerate with them. Those within 0.3 eV can differ, since a flatter band nearby can outweigh that state.", "The rest of the states lies in shells that aren't named, such as most elements' outer s, or in no orbital, as between the atoms. Most metals' empty p shells aren't projected on, so their neighbours' counts and shares take in part of that weight.", "These states are calculated without spin–orbit coupling, which would split Rb 4p and Sn 5p.", "The remaining notes are on the crystal's structure and ground state.", "The gap in r²SCAN is typically 20 to 30% too narrow, by our tests."], "structure": {"cell": {"a": 6.111, "c": 15.128}, "sites": [["Rb", "3a", 0, 0, 0], ["Rb", "3b", 0, 0, 0.5], ["Sn", "6c", 0, 0, 0.2357], ["O", "9d", 0.5, 0, 0.5]], "relaxed_in": "r²SCAN", "starting_structure": "a measured one from the Crystallography Open Database"}, "values": {"filled_shells": {"Rb 4p": {"electrons_per_atom": 6.0, "centre_eV": -11.47, "lower_mark_eV": -11.7, "upper_mark_eV": -11.3}, "Sn 5s": {"electrons_per_atom": 1.3, "centre_eV": -5.37, "lower_mark_eV": -8.7, "upper_mark_eV": -1.3}, "Sn 5p": {"electrons_per_atom": 1.4, "centre_eV": -3.48, "lower_mark_eV": -6.5, "upper_mark_eV": -1.2}, "O 2p": {"electrons_per_atom": 5.1, "centre_eV": -3.46, "lower_mark_eV": -6.7, "upper_mark_eV": -2.2}}, "shares_within_0.3_eV_of_the_valence_band_top_percent": {"O 2p": 34, "Sn 5p": 34, "Sn 5s": 27, "the rest": 5}, "shares_within_0.3_eV_of_the_conduction_band_bottom_percent": {"Sn 5p": 68, "O 2p": 2, "the rest": 30}, "shares_of_the_highest_filled_state_percent": {"O 2p": 36, "Sn 5p": 31, "Sn 5s": 29, "the rest": 4}, "shares_of_the_lowest_empty_state_percent": {"Sn 5p": 70, "the rest": 30}}, "ground_state": {"method": "r²SCAN", "program": "our DFT code", "energy_above_hull_meV_per_atom": 0, "magnetic_order": "none"}, "notes_on_the_results": {"notes": ["The highest energy at which Rb 4p holds most of the states is −11.24 eV, and the next band begins 2.00 eV above that."]}, "run_times": {"this_property": ["Our DFT code, r²SCAN single point with density of states (7 atoms, 5×5×5 k-mesh, 11×11×11 k-mesh for the density of states): 7 s on 16 vCPUs (AMD EPYC)."]}}